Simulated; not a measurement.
{"formula": "MgCd2O3", "space_group": "P-3m1", "property": "Seebeck coefficient against doping and temperature", "of": {"carriers": "electrons"}, "method": {"name": "Boltzmann equation at a constant relaxation time, on HSE06's bands with spin–orbit coupling, as our own script fitted them to its levels and r²SCAN's", "program": "The DFT code and BoltzTraP2 26.3.1", "known_error": "In our only tests with gaps over 1 eV in r²SCAN, on three oxides and TiCoSb, whose gaps reach 2.2 eV, it fell short of all 14 measured coefficients, typically by a third. Our checks add no k-points between the lines that a note describes, so a value can occasionally be off by several times what they show, above all where many bands cross near an edge, as in a supercell."}, "notes": ["Each mass is that of one parabolic band with as many electrons and the same conductivity or Seebeck coefficient.", "The values without an axis are for grains of all orientations side by side.", "While one sign of carrier conducts, the coefficient depends on how the relaxation time changes with energy, and not on its length. The second set of values has scattering in proportion to the density of states, which in doped crystals missed measurements by more, nearly always falling short, and sometimes had the wrong sign.", "The highest power factor is sought among the dopings of 10¹⁷ to 10²¹ per cm³ that give the coefficient the carriers' own sign, and leave the Fermi level within 0.5 eV of the gap.", "Doping only moves the Fermi level in the static crystal's bands, which is crude at 10²¹ per cm³. Phonon drag and polarons are left out, and whether the crystal can be so doped or so heated isn't calculated.", "The remaining notes are on the crystal's structure and ground state.", "The gap of an oxide of Zn, Cd, In or tetravalent Sn in r²SCAN is often half the real one."], "caution": "Some of these results are doubtful; see the notes after them.", "values": {"net_doping_per_cm3": [1e+18, 1e+19, 1e+20, 1e+21], "seebeck_coefficient_microvolt_per_K": {"300 K": [-303, -128, -34, null], "600 K": [-393, -204, -66, null], "900 K": [-447, -254, -95, null]}, "seebeck_coefficient_with_scattering_by_density_of_states_microvolt_per_K": {"300 K": [-258, -92, -18, null], "600 K": [-344, -159, -37, null], "900 K": [-396, -204, -57, null]}, "seebeck_coefficient_by_axis_microvolt_per_K": {"a": {"300 K": [-303, -128, -34, null], "600 K": [-393, -204, -66, null], "900 K": [-447, -254, -95, null]}, "c": {"300 K": [-303, -128, -33, null], "600 K": [-393, -204, -65, null], "900 K": [-447, -254, -94, null]}}, "conductivity_over_relaxation_time_1e18_per_ohm_m_s": {"300 K": [0.12, 1.2, 11, null], "600 K": [0.12, 1.2, 10, null], "900 K": [0.11, 1.1, 10, null]}, "conductivity_over_relaxation_time_by_axis_1e18_per_ohm_m_s": {"a": {"300 K": [0.12, 1.2, 10, null], "600 K": [0.12, 1.1, 10, null], "900 K": [0.11, 1.1, 10, null]}, "c": {"300 K": [0.13, 1.2, 11, null], "600 K": [0.12, 1.2, 11, null], "900 K": [0.12, 1.2, 11, null]}}, "fermi_level_above_the_conduction_band_bottom_eV": {"300 K": [-0.02, 0.06, 0.32, null], "600 K": [-0.1, 0.03, 0.31, null], "900 K": [-0.21, -0.01, 0.3, null]}, "conductivity_mass_in_electron_masses": {"300 K": [0.23, 0.24, 0.27, null], "600 K": [0.24, 0.24, 0.27, null], "900 K": [0.25, 0.25, 0.28, null]}, "seebeck_mass_in_electron_masses": {"300 K": [0.23, 0.23, 0.24, null], "600 K": [0.23, 0.23, 0.24, null], "900 K": [0.23, 0.23, 0.24, null]}, "highest_power_factor_over_relaxation_time_1e10_W_per_m_K2_s": {"300 K": 1.9, "600 K": 5.4, "900 K": 9.8}, "doping_at_that_power_factor_per_cm3": {"300 K": 9e+18, "600 K": 3e+19, "900 K": 5e+19}, "seebeck_coefficient_at_that_power_factor_microvolt_per_K": {"300 K": -132, "600 K": -133, "900 K": -135}, "gap_of_these_bands_eV": 2.08}, "structure": {"cell": {"a": 3.197, "c": 8.001}, "sites": [["Mg", "1a", 0, 0, 0], ["Cd", "2d", "1/3", "2/3", 0.3234], ["O", "1b", 0, 0, 0.5], ["O", "2d", "1/3", "2/3", 0.858]], "relaxed_in": "r²SCAN", "starting_structure": "a calculated one from the Open Quantum Materials Database"}, "ground_state": {"method": "r²SCAN", "program": "dft", "energy_above_hull_meV_per_atom": 52, "magnetic_order": "none"}, "notes_on_the_results": {"notes": ["The bands are r²SCAN's, corrected by a fit to HSE06's own levels at 62 k-points. Near the edges the fit misses a point that is left out of it by about 3 meV, on average.", "The bands have a gap of 2.08 eV, against a gap of 1.24 eV in r²SCAN with spin–orbit coupling.", "Within 0.3 eV of their bottom, the conduction bands have minima at Γ (one valley).", "The sums count the calculated bands' states within 1.2 eV of the band edges, with BoltzTraP2's limit on the Fermi function's argument (fd._FD_XMAX) set to 60. For the second set, our script finds the mean squared velocity at each energy in bins of 0.005 meV, on up to eight randomly shifted k-meshes.", "BoltzTraP2 interpolated the bands from 1,822 k-points that symmetry leaves distinct, and misses further points near the edges by about 1 meV. The crystal's lattice planes lie up to 8.0 Å apart, so each k-point near a band edge was put on a line of 16 across the zone, at right angles to those planes. As a check, the sums were repeated with lines of half as many, and with a Fourier series that is smoother from one line to the next, each time with other random shifts. That changes the given tables of Seebeck coefficients and conductivities by 1% or less, with a coefficient's size taken as at least 86 μV/K and at most 500.", "A null Seebeck coefficient at one doping is where the Fermi level would lie over 0.5 eV beyond the gap, which wasn't calculated."]}, "run_times": {"this_property": ["r²SCAN+SOC single point with band energies, 4 runs (6 atoms, 144 k-points): from 9 s (bands at 14 k-points) to 17 s (bands at 69 k-points) on 4 vCPUs (Intel Xeon), summing to 46 s.", "r²SCAN+SOC single point with band energies, 4 runs (6 atoms, 144 k-points): from 6 s (bands at 132 k-points) to 13 s (bands at 133 k-points) on 16 vCPUs (Intel Xeon), summing to 45 s.", "Gaussian-process model of a hybrid's correction to the bands, 3 runs: 2 s each on 4 vCPUs (Intel Xeon), summing to 6 s.", "HSE06+SOC single point with band energies, 2 runs (6 atoms, 72 k-points, light settings): 55 s (bands at 28 k-points) and 62 s (bands at 20 k-points) on 16 vCPUs (Intel Xeon).", "r²SCAN+SOC single point with band energies, 6 runs (6 atoms, 144 k-points): from 8 s (bands at 207 k-points) to 9 s (bands at 206 k-points) on 16 vCPUs (Intel Xeon), summing to 49 s.", "BoltzTraP2, band interpolation and Boltzmann transport, 3 runs (6 atoms, 8 bands): from 36 s to 49 s (both of those: 1,822 irreducible k-points) on 4 vCPUs (AMD EPYC), summing to 2.1 min.", "BoltzTraP2, band interpolation and search for valleys (6 atoms, 8 bands, 587 irreducible k-points): 9 s on 4 vCPUs (AMD EPYC).", "Together these used 69 vCPU-minutes."]}}